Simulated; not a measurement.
{"material": "amorphous SiO₂/largely crystalline HfO₂ with an oxide layer of 50% Sc and 50% Ta, at 10.9×10¹⁴ cations/cm²", "family": "thinner and thicker dipole layers between amorphous silica and largely crystalline hafnia", "design": {"dopant": "Ta", "codopant": "Sc", "share": 50, "cations": 12}, "added_cations_1e14_per_cm2": {"Sc": 5.44, "Ta": 5.44}, "method": "Learned potentials made this structure. NEP89 quenched the two films, and PET-MAD relaxed them, and then, with every mass set to 25 u, melted the middle of the stack at 5000 K, held it at 3200 K for 4.5 ps, cooled it to 1400 K in 9 ps and then to 100 K, and relaxed it. r²SCAN at 500 eV (PAW, Γ point, dipole correction) then relaxed it for up to 12 steps, towards 0.12 eV/Å. Atoms tagged 0 stayed where the potentials put them, and those tagged 2 moved as one body. The undoped stacks' and crystalline oxides' values were calculated beforehand in the DFT code, with the same PAW files. A threshold shift is the vacuum step of a blank, which is the same stack with a layer of HfO₂, less this stack's. The blank's layer has as many cations as this one. What HSE06 adds to the blank is taken from a blank with eight. No cell was tested for whether bonds still join the silica to the hafnia.", "check_against_measurements": "At this dose the method failed its check. With La, Al and Y, mean shifts from the blank were 0.37 V off, where predicting no shift gives 0.29, though the three came out in the measured order. From the stack with no layer, which wasn't the check's zero, they were 0.20 V off. The measured values were interpolated or scaled from other doses, and the other elements and quantities are unchecked at this one. Measured with Sc alone, in other stacks: −0.05 V for a whole film of its oxide, with fixed charge taken out (Adachi et al., ECS Transactions 11(4), 157, 2007). Measured with Ta alone, in other stacks: about +0.1 V from a cap of unknown dose (Sato et al., VLSI Symposium 2008).", "limits": "There is no silicon channel, gate metal or fixed charge, and the layer was put at the interface by hand. The potentials have no explicit long-range electrostatics. PET-MAD's energies favour large dipoles more than r²SCAN's do, so it probably exaggerates differences between layers. The slab's free faces can set its gap. The melt's height is fixed by an assumed volume for each oxide, which the added thickness mostly repeats.", "note": "This is one small glass. Its step scatters from glass to glass by 0.6 to 1.2 V, depending on the layer, so only the mean of many is a prediction. A state's shares are as the DFT code divides it among the atoms, and another division would give other shares.", "zero_of_the_shifts": "The blank only adds HfO₂ to HfO₂, which should shift nothing, yet its vacuum step lies 0.41 ± 0.05 V from that of the stack with no layer, for an unknown cause. So the zero of these shifts is unsure by about that much, and those from the blank were mostly more negative than the measured ones. This layer's mean shift is negative from the blank and positive from the stack with no layer, so the calculation doesn't show which way it moves a threshold.", "threshold_shift_of_all_cells_V": {"mean": -0.111, "standard_error": 0.075, "cells": 128, "mean_from_the_stack_with_no_layer": 0.299}, "r2SCAN": {"vacuum_step_hafnia_less_silica_eV": -1.818, "slab_gap_eV": 3.987, "highest_filled_state_shares": {"O": 0.95, "Si": 0.02, "Hf": 0.01, "Ta": 0.01, "Sc": 0.01}, "lowest_empty_state_shares": {"O": 0.35, "Si": 0.0, "Hf": 0.11, "Ta": 0.51, "Sc": 0.03}, "threshold_shift_V": 1.073, "largest_force_left_eV_per_angstrom": 0.099, "dopants": {"Sc": {"effective_coordination_number": 5.24, "oxygen_bond_angstrom": 2.1, "share_of_its_oxygens_on_Si": 0.3, "share_of_its_oxygens_on_Hf": 0.59}, "Ta": {"effective_coordination_number": 4.65, "oxygen_bond_angstrom": 1.916, "share_of_its_oxygens_on_Si": 0.38, "share_of_its_oxygens_on_Hf": 0.35}}, "Si_O_Si_bridges": 39, "oxygens_on_one_Si": 18, "O_O_bonds": 0}, "structure_from_the_learned_potentials": {"cell_angstrom": [10.5, 10.5, 30.0], "elements": "O O O Si O Si O Si O O O Si Si O Si O Si O O Si O O O Si Si O O O Si Si O Si O Si O Si O Si O Si O O Si O Si O O O O Si O O O O O O O O O O Si O Si O Si O O O O O Si O Hf Hf O Hf O O O O O O Hf O Hf Hf O Hf O Hf O O O O O Hf Hf Hf O O Hf O Hf O O O O Hf Hf O O O Hf O O O Hf O O Hf O O O Hf O O O O O O Hf O Hf O O O Hf O O Hf O O Hf O O O O Ta Sc Ta Sc O O O O O O O O O Ta O O Ta O O Sc O O O O O O Sc Sc Ta Sc O Ta O", "tags": "111010011010001111101001000000111001010101100100101101010011110010001110222112122122121111221112111212121121212122121122212221212111212212121221111111111111111111111111111111111111", "positions_angstrom": [[9.663, 9.536, 12.566], [6.028, 9.666, 14.89], [4.462, 0.292, 9.553], [3.048, 6.274, 8.237], [5.285, 6.009, 9.863], [3.704, 4.766, 5.771], [3.866, 1.414, 7.282], [3.086, 10.32, 10.315], [10.125, 7.678, 17.476], [5.513, 8.206, 5.157], [7.775, 2.974, 11.931], [8.765, 9.824, 6.089], [5.03, 0.634, 8.099], [2.208, 0.648, 5.333], [0.76, 10.461, 16.171], [8.496, 7.825, 11.083], [5.63, 7.241, 8.806], [10.105, 6.041, 15.029], [8.269, 1.777, 9.678], [8.962, 6.721, 6.281], [2.434, 8.936, 9.677], [8.94, 5.704, 7.56], [10.147, 10.12, 5.245], [1.931, 7.045, 12.513], [7.987, 1.631, 8.076], [7.657, 6.452, 5.31], [0.04, 3.918, 8.718], [5.44, 9.821, 7.207], [5.764, 9.775, 5.6], [8.961, 4.293, 8.357], [3.497, 10.424, 11.862], [6.936, 8.248, 11.277], [1.764, 0.664, 9.7], [3.611, 1.467, 5.681], [2.461, 5.691, 5.168], [4.785, 6.297, 11.411], [8.666, 0.412, 7.279], [1.411, 3.966, 12.695], [1.766, 6.825, 7.415], [1.149, 9.767, 9.019], [6.324, 6.992, 7.354], [7.997, 4.364, 9.658], [5.826, 8.732, 16.195], [6.371, 1.542, 8.149], [6.106, 6.777, 5.749], [0.507, 3.527, 13.986], [8.414, 3.063, 7.427], [5.112, 5.533, 5.345], [7.848, 5.319, 16.702], [1.471, 6.856, 5.806], [6.35, 8.362, 9.728], [10.314, 9.275, 9.815], [4.819, 0.511, 5.005], [3.99, 1.057, 14.905], [8.879, 8.308, 6.686], [6.051, 7.079, 12.032], [3.632, 4.993, 7.392], [3.628, 3.132, 5.359], [0.68, 7.521, 11.576], [2.802, 3.239, 9.975], [9.95, 8.583, 11.294], [6.709, 9.573, 12.207], [1.202, 9.896, 5.751], [1.726, 8.403, 5.272], [7.424, 3.007, 10.38], [1.096, 9.805, 7.356], [4.09, 7.516, 8.435], [7.354, 10.024, 5.273], [5.783, 2.97, 10.286], [2.191, 5.576, 9.489], [1.367, 4.162, 9.754], [10.402, 6.494, 5.539], [4.147, 9.417, 24.561], [9.404, 9.412, 24.573], [5.294, 0.664, 24.995], [2.99, 9.264, 20.851], [6.62, 5.923, 19.474], [0.367, 2.412, 23.177], [7.924, 7.626, 14.249], [5.619, 5.916, 23.176], [5.29, 4.167, 24.99], [9.243, 2.781, 16.088], [4.143, 5.914, 24.561], [8.15, 2.412, 22.99], [8.548, 9.518, 20.895], [1.485, 0.664, 23.459], [4.28, 7.614, 21.302], [0.863, 7.489, 15.641], [9.664, 0.754, 21.075], [8.225, 5.808, 20.84], [0.37, 9.414, 23.178], [8.145, 5.916, 22.99], [2.115, 0.652, 21.095], [6.944, 4.071, 21.302], [1.836, 4.219, 21.414], [1.479, 7.663, 23.455], [8.882, 3.932, 17.718], [6.0, 0.481, 18.965], [7.007, 7.66, 21.393], [2.853, 0.669, 24.934], [3.18, 2.576, 20.854], [0.047, 7.658, 24.988], [5.694, 7.777, 19.804], [5.289, 7.664, 24.992], [0.498, 4.075, 17.318], [2.038, 8.843, 19.094], [8.108, 0.664, 24.952], [5.65, 4.067, 19.312], [4.144, 2.414, 24.563], [9.487, 4.158, 21.325], [2.892, 5.911, 22.972], [7.332, 9.057, 19.281], [1.481, 4.162, 23.456], [2.898, 9.425, 22.973], [7.114, 0.671, 20.952], [5.625, 9.417, 23.182], [8.384, 2.468, 20.84], [4.219, 4.423, 20.692], [2.85, 4.165, 24.929], [9.401, 2.41, 24.573], [0.364, 5.911, 23.173], [9.421, 5.426, 19.14], [8.104, 7.665, 24.946], [6.735, 4.165, 23.472], [0.046, 4.161, 24.991], [7.715, 1.208, 14.116], [2.897, 2.412, 22.972], [7.372, 3.053, 18.91], [2.85, 7.666, 24.924], [4.923, 2.09, 19.939], [0.396, 7.547, 19.321], [4.062, 6.812, 18.939], [9.399, 5.91, 24.572], [1.916, 2.685, 19.36], [8.103, 4.163, 24.946], [8.153, 9.422, 22.991], [3.041, 6.055, 20.837], [0.051, 0.661, 24.993], [1.66, 7.649, 21.314], [6.739, 0.665, 23.476], [4.406, 4.035, 17.724], [5.624, 2.414, 23.182], [6.734, 7.665, 23.473], [4.758, 9.761, 20.06], [0.702, 1.001, 17.412], [7.722, 4.545, 13.938], [1.816, 9.244, 16.313], [6.942, 2.751, 13.622], [8.079, 9.648, 13.758], [4.362, 2.414, 16.083], [0.548, 1.0, 19.462], [4.582, 4.772, 11.962], [2.539, 3.219, 16.085], [5.225, 9.31, 17.669], [9.877, 9.579, 19.173], [0.937, 1.03, 14.968], [1.792, 7.836, 13.918], [5.328, 2.031, 12.699], [5.726, 3.232, 15.119], [1.624, 5.815, 19.311], [8.67, 9.325, 17.569], [2.708, 2.986, 12.635], [7.356, 8.271, 16.709], [4.152, 3.074, 11.329], [4.724, 7.589, 15.991], [9.77, 2.582, 19.265], [3.427, 8.069, 17.425], [5.144, 1.423, 17.42], [3.422, 7.128, 11.771], [1.84, 5.488, 12.958], [9.778, 9.704, 15.923], [0.68, 3.992, 11.232], [2.212, 6.521, 16.659], [0.449, 4.161, 19.917], [2.49, 4.738, 17.554], [0.576, 2.767, 15.707], [4.853, 0.075, 13.35], [7.797, 0.433, 17.72], [8.268, 5.972, 14.978], [9.472, 7.573, 20.757]]}, "structure_after_r2SCAN": {"cell_angstrom": [10.5, 10.5, 30.0], "elements": "O O O Si O Si O Si O O O Si Si O Si O Si O O Si O O O Si Si O O O Si Si O Si O Si O Si O Si O Si O O Si O Si O O O O Si O O O O O O O O O O Si O Si O Si O O O O O Si O Hf Hf O Hf O O O O O O Hf O Hf Hf O Hf O Hf O O O O O Hf Hf Hf O O Hf O Hf O O O O Hf Hf O O O Hf O O O Hf O O Hf O O O Hf O O O O O O Hf O Hf O O O Hf O O Hf O O Hf O O O O Ta Sc Ta Sc O O O O O O O O O Ta O O Ta O O Sc O O O O O O Sc Sc Ta Sc O Ta O", "tags": "111010011010001111101001000000111001010101100100101101010011110010001110222112122122121111221112111212121121212122121122212221212111212212121221111111111111111111111111111111111111", "positions_angstrom": [[9.725, 9.568, 12.451], [6.116, 9.754, 14.746], [4.461, 0.338, 9.558], [3.048, 6.274, 8.237], [5.337, 6.003, 9.824], [3.704, 4.766, 5.771], [3.866, 1.414, 7.282], [3.06, 10.412, 10.291], [10.198, 7.728, 17.272], [5.513, 8.206, 5.157], [7.841, 3.011, 11.888], [8.765, 9.824, 6.089], [5.03, 0.634, 8.099], [2.208, 0.648, 5.333], [0.835, 10.515, 15.92], [8.488, 7.854, 11.009], [5.633, 7.251, 8.787], [10.099, 6.17, 14.834], [8.279, 1.785, 9.67], [8.962, 6.721, 6.281], [2.443, 9.004, 9.685], [8.94, 5.704, 7.56], [10.147, 10.12, 5.245], [1.949, 7.085, 12.358], [7.987, 1.631, 8.076], [7.657, 6.452, 5.31], [0.04, 3.918, 8.718], [5.44, 9.821, 7.207], [5.764, 9.775, 5.6], [8.961, 4.293, 8.357], [3.468, 10.589, 11.831], [6.937, 8.292, 11.217], [1.739, 0.722, 9.646], [3.611, 1.467, 5.681], [2.461, 5.691, 5.168], [4.809, 6.316, 11.353], [8.666, 0.412, 7.279], [1.46, 4.03, 12.639], [1.766, 6.825, 7.415], [1.152, 9.801, 8.996], [6.324, 6.992, 7.354], [8.009, 4.391, 9.654], [5.932, 8.758, 15.993], [6.371, 1.542, 8.149], [6.106, 6.777, 5.749], [0.525, 3.614, 13.901], [8.414, 3.063, 7.427], [5.112, 5.533, 5.345], [7.886, 5.396, 16.551], [1.471, 6.856, 5.806], [6.332, 8.4, 9.683], [10.304, 9.292, 9.736], [4.819, 0.511, 5.005], [4.034, 1.109, 14.784], [8.879, 8.308, 6.686], [6.045, 7.137, 11.983], [3.632, 4.993, 7.392], [3.628, 3.132, 5.359], [0.661, 7.492, 11.446], [2.822, 3.246, 9.944], [9.952, 8.584, 11.195], [6.727, 9.652, 12.092], [1.202, 9.896, 5.751], [1.726, 8.403, 5.272], [7.444, 3.029, 10.351], [1.096, 9.805, 7.356], [4.09, 7.516, 8.435], [7.354, 10.024, 5.273], [5.811, 3.003, 10.25], [2.195, 5.577, 9.482], [1.381, 4.159, 9.726], [10.402, 6.494, 5.539], [4.254, 9.446, 24.306], [9.51, 9.441, 24.318], [5.4, 0.692, 24.74], [3.096, 9.299, 20.596], [6.71, 5.956, 19.255], [0.474, 2.44, 22.921], [7.916, 7.726, 14.004], [5.726, 5.944, 22.921], [5.396, 4.195, 24.735], [9.27, 2.847, 15.913], [4.25, 5.942, 24.305], [8.256, 2.441, 22.735], [8.658, 9.554, 20.657], [1.591, 0.692, 23.203], [4.385, 7.642, 21.048], [0.898, 7.566, 15.424], [9.774, 0.789, 20.846], [8.322, 5.861, 20.599], [0.477, 9.442, 22.923], [8.252, 5.944, 22.734], [2.209, 0.679, 20.85], [7.042, 4.107, 21.06], [1.931, 4.249, 21.155], [1.586, 7.691, 23.199], [8.942, 4.018, 17.509], [6.095, 0.524, 18.752], [7.108, 7.704, 21.14], [2.96, 0.697, 24.678], [3.271, 2.611, 20.606], [0.153, 7.687, 24.733], [5.786, 7.808, 19.545], [5.396, 7.693, 24.736], [0.555, 4.134, 17.153], [2.148, 8.874, 18.851], [8.214, 0.693, 24.696], [5.744, 4.105, 19.099], [4.251, 2.442, 24.308], [9.584, 4.193, 21.073], [2.999, 5.939, 22.716], [7.458, 9.057, 19.034], [1.588, 4.19, 23.2], [3.005, 9.453, 22.718], [7.224, 0.699, 20.69], [5.731, 9.445, 22.926], [8.487, 2.51, 20.593], [4.316, 4.458, 20.47], [2.957, 4.194, 24.674], [9.508, 2.438, 24.318], [0.471, 5.94, 22.918], [9.537, 5.523, 18.934], [8.211, 7.693, 24.691], [6.842, 4.193, 23.217], [0.153, 4.189, 24.735], [7.79, 1.283, 14.05], [3.004, 2.44, 22.717], [7.464, 3.097, 18.687], [2.957, 7.694, 24.668], [5.036, 2.131, 19.747], [0.486, 7.568, 19.098], [4.148, 6.847, 18.689], [9.506, 5.939, 24.317], [2.017, 2.701, 19.109], [8.21, 4.192, 24.691], [8.26, 9.45, 22.735], [3.144, 6.088, 20.586], [0.158, 0.69, 24.738], [1.764, 7.677, 21.058], [6.846, 0.694, 23.22], [4.464, 4.09, 17.536], [5.73, 2.443, 22.927], [6.841, 7.694, 23.218], [4.866, 9.801, 19.84], [0.761, 1.074, 17.154], [7.75, 4.66, 13.824], [1.9, 9.314, 16.105], [7.014, 2.825, 13.566], [8.141, 9.747, 13.615], [4.402, 2.481, 15.942], [0.639, 1.034, 19.238], [4.613, 4.799, 11.923], [2.582, 3.271, 15.912], [5.342, 9.313, 17.472], [9.986, 9.625, 18.942], [0.982, 1.086, 14.724], [1.826, 7.948, 13.72], [5.407, 2.086, 12.647], [5.756, 3.33, 15.013], [1.724, 5.847, 19.065], [8.75, 9.358, 17.365], [2.76, 3.056, 12.614], [7.467, 8.264, 16.471], [4.184, 3.092, 11.293], [4.832, 7.62, 15.761], [9.866, 2.612, 19.035], [3.5, 8.113, 17.176], [5.194, 1.47, 17.259], [3.433, 7.153, 11.623], [1.886, 5.553, 12.891], [9.866, 9.728, 15.702], [0.702, 4.016, 11.201], [2.268, 6.594, 16.418], [0.546, 4.19, 19.66], [2.558, 4.82, 17.321], [0.619, 2.786, 15.578], [4.913, 0.148, 13.24], [7.88, 0.464, 17.486], [8.258, 6.116, 14.827], [9.58, 7.627, 20.542]]}, "run_times": ["melt and quench of 2 cells with the learned potential PET-MAD, 64 runs (180 atoms): 2,666 to 7,675 s each on 4 vCPUs (AMD EPYC, Intel Xeon).", "r²SCAN relaxation, 128 runs (180 atoms): 144 to 955 s each on 16 vCPUs (AMD EPYC, Intel Xeon).", "HSE06 single point, 4 runs (180 atoms): 532 to 933 s each on 16 vCPUs (AMD EPYC)."]}